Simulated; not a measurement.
{"material": "amorphous MgAl₂O₄", "defect": "Te in place of Al", "method": "These results are calculated by density functional theory, in the hybrid HSE06 unless a key names another functional. The film is modelled by 6 periodic cells, with no surface, which were chosen from 8 for a low energy and a wide gap. First the learned potential PET-MAD-S 1.6 quenched them from the melt at about 60 K/ps, with springs to keep hot anions from pairing. r²SCAN then aged each by keeping whichever of over 100 local disturbances lowered it, and r²SCAN+rVV10 relaxed it to zero stress. Plain r²SCAN then relaxed its atoms once more. Each site is a random Al atom of a cell. The film only relaxes about the defect, and isn't melted or annealed with it, so an impurity that was there during growth may be bonded otherwise. Our plane-wave PAW DFT code relaxed each charge at fixed volume and spin, first in r²SCAN (500 eV) from distorted starts and from the neighbouring charges' structures, and then in HSE06 (450 eV) from the best of those, at the k-point (¼, ¼, ¼), with Γ too for the band edges. Spin–orbit coupling and zero-point motion are left out. Charged cells have Kumagai and Oba's correction, and vertical levels that of Gake et al., both in our own code, with the film's dielectric constants from perturbation theory in r²SCAN, at Γ in one to three of its cells.", "known_error": "In our tests, mostly on vacancies, H and main-group guests in oxides and nitrides, a site's thermodynamic level in HSE06 moved by 0.05 eV in VASP at the same structures (root mean square), by 0.2 in a cell four times as large, and by 0.2 with 60% more starts, which moved a mean of six sites by 0.1. Most hardly moved, and a few by 1 eV or more. Those starts moved HSE06's vertical levels by 0.4 eV, and formation energies in both HSE06 and r²SCAN by 0.2, apart from two sites in Si₃N₄. Where we compared them, HSE06's gaps of such cells lay from about 1.5 eV under measured ones (SiO₂ and AlN) to about 1 over (Nb₂O₅), so whether a level near an edge is in a real film's gap isn't settled.", "check_against_measurements": "In HSE06, eleven vertical levels in amorphous oxides were 0.9 eV from measured absorption, photoemission and detrapping energies (root mean square), which misses our bar of 0.6, though an absorption also has the attraction that these leave out. The error in a change was 1.2 eV, against 2.1 for predicting none. HSE06's thermodynamic levels in two silicate glasses failed against redox potentials in melts: under 80% of pairs were in order, and changes were worse than predicting none. A melt compensates each charge and these cells don't, and the errors follow the defect's charge, by about 1 eV for each unit.", "definitions": "A level is the Fermi level at which two relaxed charges are equal in energy, whatever barrier lies between them. A vertical level keeps the atoms of its first charge, and has no attraction between electron and hole. Each method's edges are its own highest filled and lowest empty levels of the same cell with nothing added. They can be tail states, and they and the film's own traps can lie on the miscoordinated atoms that a fast quench leaves. U is the level at which a charge gains an electron less that at which it loses one. It is given only at sites where every carrier is on or beside the defect, and the spin on the Te changes in both steps with no bond between anions made or broken, so its mean needn't be the difference of the mean levels. A carrier counts as spread if under about half of it lies in a sphere of 15 atoms' volume. So small a cell can't hold a shallow, hydrogen-like state. A state with no unpaired electron is spin-restricted. Each method has its own state of each charge, which is the lowest that it found, except that one with a spread carrier has to be 0.7 eV lower to count, and one with a carrier trapped elsewhere 0.5 eV. Charges that weren't tried can be lower, as the film itself can trap further carriers. A bond is any contact within 0.45 Å of the covalent radii's sum that no third atom bridges at over 80°. Formation energies have the Fermi level at the method's own valence edge, and exchange atoms with trigonal Te and fcc Al. They leave out what the glass itself gained, where undoing the defect shows a gain. If the Te held all the change, its formal valence would be the charge plus 3. An atom's spin or share is that in its Voronoi cell.", "charges_tried": ["+3", "+2", "+1", "0"], "site": "6 of 6", "place_angstrom": [8.96, 7.82, 1.98], "bonds_of_the_Al_that_was_there_in_r2scan": "O at 1.83, O at 1.86, O at 1.94, O at 1.96, O at 1.96, O at 2.02 Å", "the_host_cells_atoms_by_number_of_bonds_in_r2scan": {"Al": {"4": 23, "5": 6, "6": 1}, "Mg": {"4": 3, "5": 10, "6": 2}, "O": {"2": 1, "3": 36, "4": 23}}, "structure_before_relaxing_made_from_the_r2scan_host": {"lattice_angstrom": [[10.777, 0.455, 0.009], [0.46, 10.719, 0.26], [0.009, 0.255, 10.437]], "positions_angstrom": {"Al1": [5.58, 5.84, 9.17], "Al2": [3.42, 5.68, 2.55], "Al3": [3.19, 7.6, 10.4], "Al4": [10.91, 7.43, 4.45], "Al5": [8.45, 6.9, 9.33], "Al6": [9.54, 1.16, 0.2], "Al7": [2.92, 4.73, 9.94], "Al8": [7.82, 10.44, 2.09], "Al9": [3.44, 0.63, 5.79], "Al10": [1.06, 5.34, 6.93], "Al11": [5.1, 0.59, 8.4], "Al12": [5.46, 10.96, 3.28], "Al13": [1.21, 2.28, 7.05], "Al14": [6.69, 5.85, 2.71], "Al15": [5.14, 2.85, 4.36], "Al16": [1.05, 9.65, 5.52], "Al17": [4.01, 3.77, 7.15], "Al18": [10.53, 1.83, 4.26], "Al19": [1.14, 8.8, 1.33], "Al20": [8.56, 9.92, 9.48], "Al21": [2.88, 5.2, 4.97], "Al22": [10.39, 8.37, 7.39], "Al23": [2.62, 1.91, 9.52], "Al24": [9.21, 4.4, 7.42], "Al25": [1.63, 0.43, 1.91], "Al26": [6.62, 8.29, 3.85], "Al27": [11.25, 3.87, 10.9], "Al28": [7.09, 1.99, 6.51], "Al29": [5.28, 3.91, 1.31], "Mg30": [6.42, 8.4, 0.44], "Mg31": [6.76, 9.64, 7.0], "Mg32": [8.61, 10.13, 4.85], "Mg33": [3.24, 8.6, 4.04], "Mg34": [9.54, 4.7, 3.35], "Mg35": [6.44, 4.97, 5.8], "Mg36": [7.59, 2.41, 3.0], "Mg37": [1.14, 10.15, 9.04], "Mg38": [9.51, 1.0, 7.07], "Mg39": [8.37, 6.99, 5.31], "Mg40": [8.75, 4.52, 0.59], "Mg41": [4.3, 10.02, 1.06], "Mg42": [0.45, 5.89, 0.9], "Mg43": [6.89, 3.56, 8.7], "Mg44": [2.75, 2.63, 2.42], "O45": [10.46, 10.87, 4.7], "O46": [2.54, 9.39, 2.22], "O47": [1.3, 1.29, 8.51], "O48": [1.77, 8.66, 10.11], "O49": [1.33, 8.23, 4.53], "O50": [3.48, 6.61, 4.06], "O51": [3.31, 3.4, 8.81], "O52": [2.79, 4.26, 3.44], "O53": [5.02, 10.57, 7.17], "O54": [6.17, 4.46, 10.26], "O55": [7.74, 4.51, 2.29], "O56": [11.22, 9.96, 7.28], "O57": [10.61, 4.61, 1.73], "O58": [6.79, 0.56, 3.42], "O59": [9.0, 8.45, 8.53], "O60": [0.23, 3.79, 7.29], "O61": [2.77, 5.04, 6.8], "O62": [7.05, 7.43, 2.1], "O63": [9.5, 6.68, 3.57], "O64": [8.37, 9.09, 3.19], "O65": [1.2, 4.74, 10.0], "O66": [4.53, 8.32, 0.25], "O67": [2.71, 10.2, 5.5], "O68": [9.26, 2.89, 3.88], "O69": [8.2, 11.1, 6.63], "O70": [6.72, 2.97, 5.14], "O71": [2.91, 2.23, 6.52], "O72": [7.25, 8.64, 5.49], "O73": [3.59, 3.76, 0.94], "O74": [3.87, 0.73, 9.61], "O75": [3.85, 6.18, 9.47], "O76": [6.9, 10.19, 9.01], "O77": [8.41, 9.19, 0.7], "O78": [9.37, 0.44, 9.09], "O79": [1.0, 5.57, 5.15], "O80": [8.39, 5.31, 6.21], "O81": [0.62, 10.52, 1.11], "O82": [8.37, 2.8, 7.48], "O83": [9.88, 8.12, 5.76], "O84": [5.13, 9.24, 3.8], "O85": [0.14, 1.45, 6.0], "O86": [4.4, 1.28, 4.47], "O87": [6.14, 10.24, 1.61], "O88": [1.12, 1.51, 3.17], "O89": [9.79, 3.11, 10.33], "O90": [4.51, 4.16, 5.38], "O91": [5.55, 2.85, 2.65], "O92": [8.17, 1.18, 1.26], "O93": [6.62, 6.41, 4.37], "O94": [2.45, 6.37, 1.26], "O95": [9.14, 6.56, 0.51], "O96": [6.7, 7.16, 9.39], "O97": [1.72, 1.91, 0.62], "O98": [0.48, 6.57, 7.94], "O99": [3.46, 0.77, 2.1], "O100": [5.12, 5.5, 2.06], "O101": [5.79, 2.13, 7.78], "O102": [8.58, 5.16, 8.91], "O103": [5.59, 4.83, 7.69], "O104": [10.78, 8.09, 1.86], "Te105": [8.96, 7.82, 1.98]}}, "gap_in_hse06_ev": 5.0, "gap_in_r2scan_ev": 3.91, "levels": [{"charges": "+3/+2", "above_valence_edge_in_hse06_ev": 2.19, "below_conduction_edge_in_hse06_ev": 2.82, "above_valence_edge_in_r2scan_ev": 1.2}, {"charges": "+2/+1", "above_valence_edge_in_hse06_ev": 1.13, "below_conduction_edge_in_hse06_ev": 3.88, "above_valence_edge_in_r2scan_ev": 0.4}, {"charges": "+1/0", "above_valence_edge_in_hse06_ev": 4.35, "below_conduction_edge_in_hse06_ev": 0.65, "above_valence_edge_in_r2scan_ev": 3.36}, {"charges": "+3/+1", "above_valence_edge_in_hse06_ev": 1.66, "below_conduction_edge_in_hse06_ev": 3.35, "above_valence_edge_in_r2scan_ev": 0.8}], "vertical_levels": [{"from_charge": "+3", "to_charge": "+2", "above_valence_edge_in_hse06_ev": 4.11, "below_conduction_edge_in_hse06_ev": 0.9}, {"from_charge": "+2", "to_charge": "+3", "above_valence_edge_in_hse06_ev": 0.19, "below_conduction_edge_in_hse06_ev": 4.81}, {"from_charge": "+2", "to_charge": "+1", "above_valence_edge_in_hse06_ev": 3.37, "below_conduction_edge_in_hse06_ev": 1.64}, {"from_charge": "+1", "to_charge": "+2", "above_valence_edge_in_hse06_ev": -0.27, "below_conduction_edge_in_hse06_ev": 5.27, "notes_on_hse06": ["Here it lies within the valence band."]}, {"from_charge": "0", "to_charge": "+1", "above_valence_edge_in_hse06_ev": 1.69, "below_conduction_edge_in_hse06_ev": 3.32}], "u_by_charge_in_hse06_ev": {"+2": -1.06, "+1": 3.23}, "states_in_hse06": [{"charge": "+3", "unpaired_electrons": 0, "lowest_of_the_charges_tried_at_fermi_levels": "below 1.66 eV", "formation_energy_in_r2scan_ev": 3.63, "correction_included_in_hse06_ev": 2.52, "bonds_of_the_added_Te": "O at 1.86, O at 1.86, O at 1.87, O at 1.94, O at 1.95, O at 1.96 Å", "unpaired_electrons_tried_in_either_method": [0], "starts": {"HSE06": 1, "r²SCAN": 13}, "largest_force_ev_per_angstrom": 0.015, "relaxed_positions_of_atoms_that_moved_over_0.15_angstrom": {"Al2": [3.59, 5.9, 2.62], "Al4": [10.88, 7.45, 4.61], "Al5": [8.55, 6.87, 9.22], "Al12": [5.46, 10.82, 3.39], "Al19": [1.26, 8.94, 1.22], "Al21": [2.95, 5.3, 5.1], "Al22": [10.24, 8.4, 7.3], "Al25": [1.8, 0.59, 1.96], "Al26": [5.47, 7.65, 4.71], "Al28": [7.0, 1.86, 6.47], "Mg31": [6.62, 9.51, 7.13], "Mg33": [3.05, 8.85, 4.05], "Mg34": [9.7, 4.62, 3.15], "Mg35": [6.48, 4.79, 5.83], "Mg39": [8.08, 6.98, 5.43], "Mg40": [8.32, 4.26, 0.35], "Mg42": [0.76, 5.87, 0.89], "Mg43": [6.72, 3.4, 8.65], "Mg44": [2.16, 3.19, 2.42], "O50": [3.83, 6.81, 4.31], "O52": [2.84, 4.6, 3.5], "O53": [4.91, 10.48, 7.24], "O55": [7.92, 4.55, 2.22], "O57": [11.17, 4.6, 1.86], "O62": [7.3, 7.29, 1.92], "O63": [9.64, 6.71, 3.4], "O64": [8.77, 9.23, 3.04], "O69": [8.13, 10.95, 6.62], "O72": [6.53, 8.0, 6.05], "O73": [3.5, 3.89, 1.0], "O83": [9.6, 8.2, 5.66], "O84": [5.01, 9.18, 4.02], "O86": [4.51, 1.2, 4.57], "O87": [6.19, 10.05, 1.73], "O91": [5.64, 2.98, 2.7], "O93": [6.54, 6.21, 4.32], "O94": [2.58, 6.6, 1.38], "O95": [9.39, 6.54, 0.44], "O96": [6.82, 7.08, 9.49], "O98": [0.15, 6.5, 7.84], "O101": [5.69, 2.04, 7.7], "O104": [10.93, 8.12, 1.7], "Te105": [9.09, 7.82, 1.88]}}, {"charge": "+2", "unpaired_electrons": 1, "carriers": "on or beside the defect", "formation_energy_in_r2scan_ev": 4.83, "correction_included_in_hse06_ev": 1.28, "bonds_of_the_added_Te": "O at 1.89, O at 1.95, O at 1.97, O at 2.00, O at 2.15, O at 2.23 Å", "atoms_with_most_spin": [{"atom": "Te105", "spin": 0.26}, {"atom": "O95", "spin": 0.19, "from_the_added_atom_angstrom": 2.2, "bonds": "Al at 1.79, Mg at 2.15, Mg at 2.16, Te at 2.23 Å"}, {"atom": "O62", "spin": 0.17, "from_the_added_atom_angstrom": 2.0, "bonds": "Al at 1.74, Te at 1.97, Mg at 2.02 Å"}, {"atom": "O63", "spin": 0.16, "from_the_added_atom_angstrom": 2.2, "bonds": "Al at 1.81, Mg at 2.04, Te at 2.15, Mg at 2.19 Å"}], "unpaired_electrons_tried_in_either_method": [1], "starts": {"HSE06": 1, "r²SCAN": 13}, "largest_force_ev_per_angstrom": 0.047, "relaxed_positions_of_atoms_that_moved_over_0.15_angstrom": {"Al2": [3.55, 5.9, 2.63], "Al4": [10.9, 7.46, 4.67], "Al5": [8.54, 6.84, 9.1], "Al19": [1.24, 8.91, 1.23], "Al21": [2.97, 5.32, 5.13], "Al22": [10.25, 8.44, 7.34], "Al24": [9.17, 4.32, 7.28], "Al25": [1.79, 0.6, 1.94], "Al26": [5.51, 7.68, 4.65], "Al28": [7.01, 1.86, 6.46], "Mg31": [6.67, 9.5, 7.13], "Mg33": [3.05, 8.87, 4.05], "Mg34": [9.67, 4.66, 3.18], "Mg35": [6.49, 4.82, 5.8], "Mg39": [8.18, 6.98, 5.28], "Mg40": [8.41, 4.44, 0.33], "Mg42": [0.68, 5.89, 0.81], "Mg44": [2.13, 3.2, 2.43], "O50": [3.84, 6.82, 4.3], "O52": [2.8, 4.61, 3.52], "O55": [7.92, 4.61, 2.2], "O57": [11.14, 4.61, 1.84], "O59": [8.89, 8.53, 8.45], "O62": [7.1, 7.35, 1.89], "O63": [9.63, 6.64, 3.67], "O64": [8.72, 9.2, 3.08], "O65": [1.26, 4.79, 9.85], "O69": [8.13, 10.95, 6.62], "O72": [6.64, 8.07, 5.93], "O79": [1.1, 5.7, 5.31], "O83": [9.63, 8.26, 5.71], "O84": [4.99, 9.2, 3.99], "O87": [6.18, 10.11, 1.7], "O91": [5.66, 2.96, 2.68], "O93": [6.51, 6.2, 4.3], "O94": [2.56, 6.57, 1.35], "O95": [9.4, 6.37, 0.21], "O98": [0.11, 6.49, 7.87], "O102": [8.46, 5.07, 8.75], "O104": [10.94, 8.09, 1.73]}}, {"charge": "+1", "unpaired_electrons": 0, "carriers": "on or beside the defect", "lowest_of_the_charges_tried_at_fermi_levels": "above 1.66 eV and below 4.35 eV", "formation_energy_in_r2scan_ev": 5.23, "correction_included_in_hse06_ev": 0.47, "bonds_of_the_added_Te": "O at 1.90, O at 1.90, O at 2.13, O at 2.13, O at 2.32, O at 2.47 Å", "unpaired_electrons_tried_in_either_method": [0, 2], "starts": {"HSE06": 1, "r²SCAN": 32}, "largest_force_ev_per_angstrom": 0.025, "relaxed_positions_of_atoms_that_moved_over_0.15_angstrom": {"Al4": [11.02, 7.39, 4.74], "Al5": [8.45, 6.85, 9.17], "Al10": [1.18, 5.33, 7.12], "Al26": [6.12, 8.1, 4.13], "Mg42": [0.59, 5.84, 0.63], "O51": [3.44, 3.33, 8.86], "O55": [7.85, 4.86, 2.25], "O61": [2.89, 5.02, 6.92], "O62": [6.62, 7.68, 2.45], "O63": [9.72, 6.67, 3.75], "O64": [8.9, 9.32, 3.02], "O65": [1.31, 4.64, 9.9], "O79": [1.15, 5.58, 5.33], "O84": [4.94, 9.34, 4.03], "O91": [5.7, 2.9, 2.68], "O93": [6.51, 6.32, 4.51], "O95": [9.45, 6.46, 0.11], "O102": [8.47, 5.1, 8.79], "O104": [10.9, 8.02, 1.69]}}, {"charge": "0", "unpaired_electrons": 1, "carriers": "on or beside the defect", "lowest_of_the_charges_tried_at_fermi_levels": "above 4.35 eV", "formation_energy_in_r2scan_ev": 8.6, "bonds_of_the_added_Te": "O at 1.89, O at 2.19, O at 2.21, O at 2.23, O at 2.46 Å", "atoms_with_most_spin": [{"atom": "Te105", "spin": 0.46}, {"atom": "O104", "spin": 0.13, "from_the_added_atom_angstrom": 2.2, "bonds": "Al at 1.79, Al at 1.97, Te at 2.19, Mg at 2.32 Å"}], "other_minima": [{"uncorrected_energy_over_this_in_hse06_ev": 0.29, "unpaired_electrons": 1}], "unpaired_electrons_tried_in_either_method": [1], "starts": {"HSE06": 2, "r²SCAN": 18}, "largest_force_ev_per_angstrom": 0.023, "relaxed_positions_of_atoms_that_moved_over_0.15_angstrom": {"Al1": [5.74, 5.81, 9.25], "Al2": [3.61, 5.66, 2.56], "Al4": [11.09, 7.48, 4.42], "Al5": [8.67, 6.8, 9.21], "Al15": [4.98, 3.06, 4.25], "Al16": [1.07, 9.73, 5.68], "Al21": [3.02, 5.27, 5.04], "Al26": [6.16, 8.1, 4.08], "Mg30": [6.36, 8.34, 0.57], "Mg31": [6.71, 9.74, 6.82], "Mg33": [3.14, 8.69, 4.13], "Mg34": [9.7, 4.66, 3.22], "Mg36": [7.56, 2.35, 3.15], "Mg37": [1.04, 10.14, 9.2], "Mg40": [8.48, 4.43, 0.38], "Mg42": [0.72, 5.74, 0.93], "Mg44": [2.46, 2.82, 2.39], "O48": [1.72, 8.54, 10.23], "O49": [1.49, 8.19, 4.99], "O52": [3.23, 4.18, 3.54], "O54": [6.32, 4.35, 10.28], "O55": [7.93, 4.75, 2.23], "O57": [11.25, 4.51, 1.97], "O62": [6.71, 7.67, 2.41], "O63": [9.61, 6.62, 3.68], "O64": [8.9, 9.39, 2.98], "O67": [2.66, 10.39, 5.5], "O76": [6.86, 10.23, 8.8], "O77": [8.14, 9.29, 0.59], "O79": [1.14, 5.54, 5.08], "O83": [9.85, 8.23, 5.66], "O84": [4.97, 9.36, 4.04], "O90": [4.58, 4.25, 5.52], "O93": [6.52, 6.31, 4.45], "O94": [2.63, 6.26, 1.24], "O95": [9.61, 6.15, 0.18], "O96": [6.91, 7.06, 9.64], "O98": [0.24, 6.46, 7.81], "O100": [5.26, 5.48, 1.97], "O102": [8.47, 5.06, 8.75], "O104": [11.36, 7.9, 2.51], "Te105": [9.26, 7.89, 1.88]}}]}